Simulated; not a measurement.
{"formula": "Sr4Au", "space_group": "Pm-3m", "property": "optical response and colour of a metal", "method": {"name": "r²SCAN", "program": "dft", "known_error": "In our tests on 21 metals, its reflectance near 633 nm missed the measured one by 4 percentage points in the median, but by 19 to 28 in copper, TiN and AuAl₂, and in an earlier test by 38 in VN."}, "notes": ["The spectrum is that of independent particles, without local fields or spin–orbit coupling. The free electrons' damping isn't calculated, but taken as 0.1 eV. The transitions between bands are smeared by 0.1 eV, and their lifetimes, which would smooth peaks and dips, are left out.", "A reflectance is a flat surface's at normal incidence, and the colour is that of its mirror reflection in daylight. They and ε are means over polarisations. The film is free-standing and has that mean ε, and the sunlight is AM1.5G. The sphere is far smaller than the wavelength, and a value for a range is a mean over photon energy. The dip is the lowest clear local minimum from 390 to 750 nm, and its place is only rough.", "r²SCAN puts the filled d bands of Au too high, so any transitions from them begin too low, in a true metal by some tenths of an eV.", "The lowest plasmon is taken as the first energy at which ε₁ rises through zero with an ε₂ under 2, or under 5 if that zero is sharp. The strongest peak of energy loss can lie far higher."], "structure": {"cell": {"a": 6.208}, "sites": [["Sr", "1a", 0, 0, 0], ["Sr", "3c", 0, 0.5, 0.5], ["Au", "1b", 0.5, 0.5, 0.5]], "relaxed_in": "r²SCAN", "starting_structure": "a calculated one from the Alexandria database"}, "values": {"unscreened_plasma_energy_of_free_electrons_eV": 2.89, "lowest_plasmon_eV": 4.17, "interband_onset_eV": null, "width_of_clear_window_above_plasmon_eV": 0.3, "reflectance_percent": {"450 nm": 49, "550 nm": 75, "633 nm": 77, "650 nm": 77}, "permittivity_at_633_nm": {"ε1": -9.7, "ε2": 4.9}, "dip_in_reflectance": {"wavelength_nm": 460, "reflectance_percent": 46}, "interband_ε2": {"0.5 eV": 51, "0.75 eV": 44, "1 eV": 27, "1.25 eV": 22, "1.5 eV": 12, "2 eV": 4.3, "3 eV": 2.5, "5 eV": 1.7}, "plasmonic_quality_−ε1/ε2_at_633_nm": 2.0, "colour_CIELAB": {"L*": 88, "a*": -3, "b*": 19, "C*": 20}, "sunlight_absorbed_by_an_opaque_piece_percent": 31, "daylight_through_a_10_nm_film_percent": 64, "absorption_of_a_small_sphere_in_water_um2_per_um3": {"400 to 700 nm": 68, "700 to 1350 nm": 6.3}, "mean_interband_ε2_from_800_to_2500_nm": 30}, "ground_state": {"method": "r²SCAN", "program": "dft", "energy_above_hull_meV_per_atom": 8, "magnetic_order": "none"}, "notes_on_the_results": {"notes": ["With the transitions between bands, the lowest plasmon lies at 4.17 eV, where the mean ε₁ rises through zero and ε₂, with the free electrons' part, is 0.56.", "Up to 8 eV, the mean ε₂ of the transitions between bands has local peaks of 3.8 at 2.8 eV and 3.0 at 5.5 eV. It is already over 1 at 0.3 eV, the lowest energy that is looked at, so no onset is given. But it falls under 1 higher up. Counting only energies below 5 eV, it stays there longest from 3.80 eV, and that stretch ends at 4.47 eV. It stays under 1 from the plasmon up to 4.47 eV, which is a clear window of 0.30 eV.", "Between 0.5 and 5 eV, a small sphere of it in water absorbs with its most prominent peak at 3.27 eV, where its cross-section for each volume is 122 μm² per μm³ and ε is −2.3 + 2.1i. The sphere's plasmon needs ε₁ near −3.5 and a small ε₂."]}, "run_times": {"this_property": ["r²SCAN single point with independent-particle optics (5 atoms, 256 k-points, 112 bands, k·p interpolation between the k-points): 38 s on 4 vCPUs (AMD EPYC)."]}}